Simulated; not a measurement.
{"formula": "CsNaTe", "space_group": "P4/nmm", "property": "quasiparticle band gap", "method": {"name": "G₀W₀ from r²SCAN, without phonons or spin–orbit coupling, but for the values that name the coupling", "program": "dft", "known_error": "In our tests on 16 semiconductors with heavy atoms, none an oxide, G₀W₀ from r²SCAN missed the measured band gap by 0.2 eV on average without spin–orbit coupling, and by 0.13 with it."}, "notes": ["For the gap with spin–orbit coupling, each band edge is moved as the coupling moves it in r²SCAN.", "Excitons absorb light below this gap: by some tens of meV in a covalent semiconductor, by up to several tenths of an eV in an oxide, and by 1 to 4 eV where molecular ions or separate groups, such as NO₂⁻ or VO₄³⁻, hold them.", "The DFT code gives the quasiparticle levels, and our own scripts extrapolate them in plane waves and k-points and interpolate them onto a denser mesh of k-points."], "caution": "The crystal's structure or ground state is in some doubt; see the notes after the results.", "structure": {"origin_choice": 2, "cell": {"a": 5.278, "c": 8.508}, "sites": [["Cs", "2c", 0.25, 0.25, 0.3449], ["Na", "2a", 0.75, 0.25, 0], ["Te", "2c", 0.25, 0.25, 0.7998]], "relaxed_in": "r²SCAN+rVV10", "starting_structure": "a calculated one from the Materials Project"}, "values": {"band_gap_eV": 3.85, "gap_type": "indirect", "valence_top_at": "Z", "conduction_bottom_at": "Γ", "least_direct_gap_eV": 3.94, "least_direct_gap_at": "Γ", "numerical_error_eV": 0.06, "quasiparticle_weight_at_valence_top": 0.78, "quasiparticle_weight_at_conduction_bottom": 0.82, "gap_between_the_same_states_in_r²SCAN_eV": 2.68, "gap_between_the_same_states_with_bare_exchange_eV": 8.1, "band_gap_with_spin_orbit_eV": 3.6, "least_direct_gap_with_spin_orbit_eV": 3.71}, "ground_state": {"method": "r²SCAN+rVV10", "program": "dft", "energy_above_hull_meV_per_atom": 0, "band_gap_eV": 2.6, "band_gap_with_spin_orbit_eV": 2.35, "magnetic_order": "none"}, "notes_on_the_results": {"notes": ["G₀W₀ starts from r²SCAN without rVV10, whose gap on this structure is 2.68 eV.", "On 32 k-points, with the screening and the empty bands cut off at 100 eV, G₀W₀'s gap is an unconverged 3.67 eV. Extrapolating the mesh, from 8 and 32 points, changes that by +0.02 eV. Extrapolating the basis, by runs with harder PAW files and cutoffs of up to 260 eV on a coarser mesh, and by a remainder that is fitted to higher cutoffs in small cells, changes it by +0.16 eV. The numerical error is about ±0.06 eV, mostly from the basis.", "The remaining notes are on the crystal's structure and ground state.", "Learned potentials relaxed some other structures of this formula and put them higher, and DFT didn't calculate them, so one may still be lower."]}, "run_times": {"this_property": ["G₀W₀@r²SCAN quasiparticle energies with their ground state, 5 runs (6 atoms): from 10 s (4 k-points, 572 bands, 100 eV screening cutoff) to 40 s (4 k-points, 1,175 bands, 165 eV screening cutoff) on 4 vCPUs (AMD EPYC), summing to 1.9 min.", "G₀W₀@r²SCAN quasiparticle energies with their ground state (6 atoms, 4 k-points, 2,291 bands, 260 eV screening cutoff): 40 s on 16 vCPUs (Intel Xeon).", "r²SCAN+rVV10 single point with band energies (6 atoms, 36 k-points, bands at 3 k-points): 3 s on 4 vCPUs (AMD EPYC).", "r²SCAN single point, 2 runs (6 atoms): 7 s (36 k-points) and 8 s (150 k-points) on 4 vCPUs (AMD EPYC).", "r²SCAN single point with band energies, 2 runs (6 atoms, 36 k-points): 8 s (bands at 12 k-points) and 12 s (bands at 46 k-points) on 4 vCPUs (AMD EPYC).", "r²SCAN+SOC single point with band energies (6 atoms, 36 k-points, with a search for the band edges over many further k-points): 7 s on 16 vCPUs (AMD EPYC).", "Together these used 22 vCPU-minutes."]}}